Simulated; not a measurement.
{"formula": "MnNpSn2S5", "space_group": "Cmc2_1", "property": "Mössbauer parameters", "of": {"nucleus": "119Sn"}, "method": {"name": "r²SCAN+rVV10", "program": "dft", "known_error": "In our tests its isomer shifts missed 27 measured ones by 0.12 mm/s on average, and its splittings were typically a quarter off, and too large for tin(II)."}, "notes": ["The parameters are for atoms at rest. Velocities are for the γ ray of 23.87 keV. The splitting has the sign of eQVzz, for the excited level's tabulated quadrupole moment Q of −132 mb (Stone, IAEA, INDC(NDS)-0833, 2021). A site's number counts its element's sites in the structure's order.", "The hyperfine field rests on the calculated magnetic order, leaves out its orbital and dipolar parts, and isn't given as a value. At Sb in Pd₂MnSb it was 15% too large (Phys. Rev. C 13, OSTI 7362589).", "The isomer shift is against CaSnO₃ or SnO₂, from the density at the nucleus by a straight line that is fitted to the measured shifts of 27 sites. How well it ranks similar crystals hasn't been tested.", "Spin–orbit coupling is left out, which can move the gradients at and beside Np and Sn. In our tests it moved some heavy elements' by next to nothing, and Bi's in Bi₂Se₃ by over half.", "The gradients are those of the magnetic state, whose order, uneven filling of the orbitals or slight distortion can give a site a gradient or an asymmetry that the structure's symmetry forbids.", "The remaining notes are on the crystal's structure and ground state.", "A partly filled 5f shell has several states in r²SCAN, and a calculation can end in one that is up to 0.1 eV per atom above the lowest, with another gap and another ranking of the magnetic orders.", "The ground state's moments on neptunium are the spins alone, without the orbital moments that spin–orbit coupling brings. The real moments on neptunium, and their order, may be quite different, or they may vanish.", "r²SCAN puts the filled 5f levels of neptunium too high and the empty ones too low, so the real gap may be much wider than r²SCAN's.", "r²SCAN+rVV10 can choose the wrong magnetic order, or give one to a crystal that really has none."], "caution": "The crystal's structure or ground state is in some doubt; see the notes after the results.", "values": {"sites": {"Sn1": {"isomer_shift_mm_per_s": 3.59, "quadrupole_splitting_mm_per_s": 0.71, "Vzz_1e21_V_per_m2": -8.19, "asymmetry": 0.55, "Vzz_axis": "at 48° to its shortest bond (to S)", "contact_hyperfine_field_T": null}, "Sn2": {"isomer_shift_mm_per_s": 3.51, "quadrupole_splitting_mm_per_s": -1.43, "Vzz_1e21_V_per_m2": 16.2, "asymmetry": 0.61, "Vzz_axis": "at 81° to its shortest bond (to S)", "contact_hyperfine_field_T": null}}, "mean_isomer_shift_mm_per_s": 3.55}, "structure": {"cell": {"a": 3.987, "b": 17.998, "c": 12.304}, "sites": [["Mn", "4a", 0, 0.0582, 0], ["Np", "4a", 0, 0.2851, 0.4366], ["Sn", "4a", 0, 0.3734, 0.7911], ["Sn", "4a", 0, 0.403, 0.1713], ["S", "4a", 0, -0.0021, 0.1698], ["S", "4a", 0, 0.1356, 0.4372], ["S", "4a", 0, 0.1851, 0.0754], ["S", "4a", 0, 0.2263, 0.7889], ["S", "4a", 0, 0.4362, 0.3929]], "relaxed_in": "r²SCAN+rVV10", "starting_structure": "a calculated one from the Alexandria database"}, "ground_state": {"method": "r²SCAN+rVV10", "program": "dft", "energy_above_hull_meV_per_atom": 82, "magnetic_order": "antiferromagnetic"}, "notes_on_the_results": {"notes": ["At Sn1 the calculation gives a contact hyperfine field of size 5.4 T.", "At Sn2 the calculation gives a contact hyperfine field of size 5.4 T.", "By Löwdin's projections, Sn1's valence shell holds 1.85 s and 1.64 p electrons, of which the p orbital along the axis of Vzz holds 0.63 electrons, and the two across it 0.51 each on average; Sn2's valence shell holds 1.84 s and 1.66 p electrons, of which the p orbital along the axis of Vzz holds 0.46 electrons, and the two across it 0.60 each on average. These counts move charge from anions to cations, so they compare only between sites with like neighbours, and to about 0.03 electron. In our tests an imbalance of under 0.2 electron followed the gradient poorly. In a few test crystals an s electron was worth about +3.6 mm/s of shift, and a p electron −0.4.", "The remaining notes are on the crystal's structure and ground state.", "In its magnetic order, a distortion shifts atoms by up to 0.01 Å, which is averaged out in the structure that is given."]}, "run_times": {"this_property": ["r²SCAN+rVV10 single point with electric field gradients (36 atoms, 40 k-points, spin-polarised): 4.6 min on 16 vCPUs (Intel Xeon).", "r²SCAN+rVV10 single point (36 atoms, 40 k-points, spin-polarised): 9.7 min on 16 vCPUs (Intel Xeon).", "Together these used 3.8 vCPU-hours."]}}